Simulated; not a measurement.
{"formula": "Rb2SbBrCl6", "space_group": "P-1", "property": "band gap", "method": {"name": "HSE06, without phonons or spin–orbit coupling, but for the values that name the coupling", "program": "dft", "known_error": "In our tests on 31 oxides and halides of Zn, Cd, Ga, In, Ge, Sn or Sb, HSE06's gap was nearly always narrower than the measured one, by 0.55 eV on average."}, "notes": ["The change that spin–orbit coupling makes to the gap is from HSE06 made self-consistent with it.", "Coordinates of k are in the reciprocal axes of the conventional cell."], "caution": "The crystal's structure or ground state is in some doubt; see the notes after the results.", "values": {"band_gap_eV": 1.46, "gap_type": "indirect", "valence_top_at": "zone-boundary point k = (0.5, 0, 0)", "conduction_bottom_at": "Γ", "least_direct_gap_eV": 1.65, "least_direct_gap_at": "Γ", "band_gap_with_spin_orbit_eV": 1.42, "least_direct_gap_with_spin_orbit_eV": 1.56}, "structure": {"cell": {"a": 6.901, "b": 6.998, "c": 7.091, "alpha": 98.59, "beta": 86.23, "gamma": 92.48}, "sites": [["Rb", "1a", 0, 0, 0], ["Rb", "1f", 0.5, 0, 0.5], ["Sb", "1e", 0.5, 0.5, 0], ["Br", "1b", 0, 0, 0.5], ["Cl", "2i", 0.2543, 0.6761, 0.1994], ["Cl", "2i", 0.2687, 0.3898, 0.7663], ["Cl", "2i", 0.4149, 0.2168, 0.1515]], "relaxed_in": "r²SCAN+rVV10", "starting_structure": "a calculated one from the Alexandria database"}, "ground_state": {"method": "r²SCAN+rVV10", "program": "dft", "energy_above_hull_meV_per_atom": 62, "band_gap_eV": 0.94, "band_gap_with_spin_orbit_eV": 0.91, "magnetic_order": "none"}, "notes_on_the_results": {"notes": ["The remaining notes are on the crystal's structure and ground state.", "The crystal's relaxation moved far from the starting structure."]}, "run_times": {"this_property": ["HSE06 single point with band energies (10 atoms, 48 k-points, bands at 7 k-points): 20 s on 32 vCPUs (Intel Xeon).", "HSE06 single point (10 atoms, 12 k-points): 6 s on 16 vCPUs (Intel Xeon).", "HSE06+SOC single point (10 atoms, 12 k-points): 49 s on 16 vCPUs (Intel Xeon).", "Together these used 25 vCPU-minutes."]}}